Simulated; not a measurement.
{"material": "amorphous GeO₂ on InAs", "family": "amorphous insulators on silicon, germanium and other cubic channels", "design": {"channel": "InAs", "host": "Ge", "guest": null, "share": 0.4, "nitrogen": 0}, "what": "one periodic stack of amorphous GeO₂ and InAs(001), with two interfaces", "formula": "In48As40Ge57O126", "method": "A stack is periodic, with two abrupt interfaces on InAs(001), and has no native oxide, interlayer, hydrogen or fixed charge. Both of the channel's faces end in In. The insulator has just enough extra anions to take the electrons of the faces' cut bonds. The insulator was melted and quenched between the faces by the learned potential PET-MAD, with every mass set to 25 u, under restraints that keep the channel whole, its back bonds free of anions, the anions apart and the film unpolarised. Then r²SCAN relaxed it for up to about eight steps at one k-point, with the channel's inner planes held, and lined up the two sides by the potentials at their atoms. The insulator's edges are medians over 6 cells of the glass alone, which PET-MAD quenched and r²SCAN relaxed. They are from PBE0 with 1/ε∞ of exact exchange, in one snapshot of PET-MAD's zero-point and 300 K vibrations. The channel's edges are HSE06's at r²SCAN's lattice, with the valence edge raised as spin–orbit coupling raises r²SCAN's. The code is our DFT code, but for the channel's lattice and spin–orbit shift and the glass's ε∞, which are VASP's.", "check_against_measurements": {"summary": "This method failed its check, against internal photoemission from one group on 12 channels and photoemission from seven groups on silicon. Between channels, a change in the insulator's conduction edge over the channel's valence edge was 0.68 eV off (root mean square), where 0.5 was allowed and predicting no change gives 0.70. A change of insulator was 0.69 eV off for electrons, against 0.64, and 0.87 for holes, against 0.92. Without silica, both were about twice as far off as predicting no change. Against internal photoemission, the conduction edges of insulators other than silica lay 0.5 eV too low on silicon, on average, and 0.5 eV too high on germanium. Barriers for holes were 0.7 eV too high on average, and Al₂O₃'s and HfO₂'s on silicon 0.9 to 2.3 eV too high. Nine of the alloy channels weren't compared, SiGe among them. The channel's gap, which the barrier for electrons subtracts, is unchecked, as are the density, the permittivity and the bonds.", "properties": {}}, "caveats": ["The potential feels no long-range field, and it sets where the ions near the interface end up, and so the interface's dipole. Melting eight pairs again in r²SCAN moved their mean barriers by up to 0.7 eV, and the standard errors leave that out.", "A stack has a gap if r²SCAN gives it over 0.3 eV at its one k-point. The others are averaged in, and the mean is unsound if they are the majority.", "By our own rule, a cell is partly crystallised if its cations' strongest Bragg peak is over half a perfect crystal's. Glassy ones have 0.15 to 0.4 of it, and some lie between.", "The hybrid's gaps of these glasses can miss those of real films by about 2 eV either way. Silica's is 9.9 eV against a measured 8.9 (Afanas'ev and Stesmans, 2000)."], "this_stack": {"electron_barrier_ev": 2.069, "hole_barrier_ev": 4.34, "r2scan_gap_at_one_k_point_ev": 1.192}, "mean_of_all_stacks": {"electron_barrier_ev": 2.138, "hole_barrier_ev": 4.271, "percent_with_a_gap": 90.0}, "partly_crystallised": false, "strongest_bragg_peak_of_the_cations": 0.217, "mean_atom_of_the_channel_faces": {"bonds_to_insulator_anions": 2.562, "bonds_to_insulator_cations": 0.25, "bonds_along_the_face": 0.0, "share_with_under_four_bonds": 0.0}, "largest_force_left_ev_angstrom": 0.064, "quench_ps": 14.7, "structure_from_learned_potential": {"lattice_angstrom": [[12.219, 0.0, 0.0], [0.0, 12.219, 0.0], [0.0, 0.0, 35.372]], "sites_fractional": [["In", 0.0139, 0.0211, 0.4393], ["In", 0.2785, 0.2644, 0.4285], ["In", 0.0256, 0.5189, 0.4368], ["In", 0.2675, 0.7672, 0.4159], ["In", 0.5307, 0.9954, 0.4151], ["In", 0.7612, 0.2446, 0.4399], ["In", 0.4949, 0.5042, 0.4339], ["In", 0.7863, 0.7649, 0.4357], ["As", 0.1271, 0.3758, 0.3915], ["As", 0.3864, 0.1291, 0.3856], ["As", 0.1177, 0.8902, 0.3887], ["As", 0.3829, 0.6181, 0.3834], ["As", 0.6361, 0.3774, 0.3949], ["As", 0.8852, 0.1307, 0.3914], ["As", 0.6576, 0.8597, 0.3824], ["As", 0.8888, 0.6259, 0.3916], ["In", 0.0026, 0.2528, 0.3463], ["In", 0.252, 0.0051, 0.3452], ["In", 0.0012, 0.7536, 0.3456], ["In", 0.2476, 0.497, 0.3448], ["In", 0.5133, 0.2618, 0.3463], ["In", 0.7635, 0.0097, 0.3451], ["In", 0.5069, 0.7519, 0.3445], ["In", 0.7524, 0.5024, 0.3483], ["As", 0.125, 0.125, 0.3023], ["As", 0.375, 0.375, 0.3023], ["As", 0.125, 0.625, 0.3023], ["As", 0.375, 0.875, 0.3023], ["As", 0.625, 0.125, 0.3023], ["As", 0.875, 0.375, 0.3023], ["As", 0.625, 0.625, 0.3023], ["As", 0.875, 0.875, 0.3023], ["In", 0.0, 0.0, 0.2591], ["In", 0.25, 0.25, 0.2591], ["In", 0.0, 0.5, 0.2591], ["In", 0.25, 0.75, 0.2591], ["In", 0.5, 0.0, 0.2591], ["In", 0.75, 0.25, 0.2591], ["In", 0.5, 0.5, 0.2591], ["In", 0.75, 0.75, 0.2591], ["As", 0.125, 0.375, 0.2159], ["As", 0.375, 0.125, 0.2159], ["As", 0.125, 0.875, 0.2159], ["As", 0.375, 0.625, 0.2159], ["As", 0.625, 0.375, 0.2159], ["As", 0.875, 0.125, 0.2159], ["As", 0.625, 0.875, 0.2159], ["As", 0.875, 0.625, 0.2159], ["In", 0.0, 0.25, 0.1727], ["In", 0.25, 0.0, 0.1727], ["In", 0.0, 0.75, 0.1727], ["In", 0.25, 0.5, 0.1727], ["In", 0.5, 0.25, 0.1727], ["In", 0.75, 0.0, 0.1727], ["In", 0.5, 0.75, 0.1727], ["In", 0.75, 0.5, 0.1727], ["As", 0.125, 0.125, 0.1295], ["As", 0.375, 0.375, 0.1295], ["As", 0.125, 0.625, 0.1295], ["As", 0.375, 0.875, 0.1295], ["As", 0.625, 0.125, 0.1295], ["As", 0.875, 0.375, 0.1295], ["As", 0.625, 0.625, 0.1295], ["As", 0.875, 0.875, 0.1295], ["In", 0.9959, 0.0041, 0.0843], ["In", 0.2477, 0.2543, 0.0861], ["In", 0.9942, 0.5017, 0.0859], ["In", 0.2452, 0.7567, 0.0867], ["In", 0.4951, 0.0037, 0.0872], ["In", 0.7529, 0.2534, 0.0847], ["In", 0.5015, 0.4976, 0.0852], ["In", 0.7424, 0.7583, 0.0883], ["As", 0.1183, 0.3755, 0.0413], ["As", 0.365, 0.1213, 0.0436], ["As", 0.1331, 0.8868, 0.0414], ["As", 0.3655, 0.6234, 0.0473], ["As", 0.6405, 0.3911, 0.0375], ["As", 0.8781, 0.1357, 0.0406], ["As", 0.6167, 0.8775, 0.0448], ["As", 0.8594, 0.6283, 0.0468], ["In", 0.0417, 0.2268, 0.9931], ["In", 0.2378, 0.0177, 0.9873], ["In", 0.9869, 0.7586, 0.0096], ["In", 0.2157, 0.5322, 0.0014], ["In", 0.5171, 0.2373, 0.0103], ["In", 0.7413, 0.0059, 0.0019], ["In", 0.4852, 0.7507, 0.0028], ["In", 0.7458, 0.5435, 0.9889], ["O", 0.4119, 0.8656, 0.4275], ["O", 0.6393, 0.9639, 0.8335], ["O", 0.3365, 0.9402, 0.8532], ["Ge", 0.3588, 0.8873, 0.8087], ["O", 0.5076, 0.6293, 0.6466], ["O", 0.7128, 0.7479, 0.8306], ["Ge", 0.7361, 0.6254, 0.5733], ["O", 0.3219, 0.7086, 0.68], ["Ge", 0.4463, 0.0023, 0.6184], ["Ge", 0.6785, 0.1008, 0.8297], ["O", 0.5095, 0.4706, 0.5962], ["O", 0.9787, 0.6409, 0.7362], ["Ge", 0.3455, 0.2804, 0.7128], ["O", 0.174, 0.68, 0.5325], ["O", 0.7156, 0.5464, 0.6143], ["O", 0.7404, 0.7803, 0.6745], ["Ge", 0.4286, 0.8569, 0.4777], ["O", 0.1051, 0.4443, 0.9351], ["O", 0.7, 0.1367, 0.782], ["O", 0.0713, 0.2019, 0.5323], ["O", 0.7696, 0.4195, 0.5302], ["Ge", 0.3902, 0.0357, 0.7368], ["Ge", 0.4767, 0.6326, 0.7953], ["O", 0.297, 0.7675, 0.4744], ["O", 0.326, 0.4825, 0.6482], ["O", 0.6303, 0.6149, 0.5412], ["Ge", 0.2136, 0.7412, 0.574], ["Ge", 0.9537, 0.5783, 0.78], ["O", 0.7961, 0.1043, 0.8583], ["O", 0.5503, 0.9502, 0.4732], ["O", 0.065, 0.0556, 0.9753], ["Ge", 0.3013, 0.3513, 0.6281], ["Ge", 0.1861, 0.164, 0.5062], ["O", 0.6654, 0.2132, 0.6825], ["O", 0.7269, 0.004, 0.5168], ["O", 0.6124, 0.2168, 0.8502], ["Ge", 0.3105, 0.2886, 0.9475], ["O", 0.1242, 0.8169, 0.7174], ["Ge", 0.1621, 0.4181, 0.89], ["O", 0.7863, 0.2877, 0.901], ["Ge", 0.7214, 0.7078, 0.7834], ["O", 0.8848, 0.4815, 0.9629], ["Ge", 0.2926, 0.748, 0.9431], ["O", 0.7321, 0.7683, 0.4904], ["Ge", 0.1048, 0.6745, 0.7155], ["Ge", 0.9282, 0.0383, 0.8518], ["O", 0.6177, 0.4381, 0.6738], ["O", 0.7994, 0.3204, 0.8173], ["Ge", 0.0962, 0.3715, 0.8048], ["O", 0.9034, 0.6588, 0.638], ["Ge", 0.8147, 0.7728, 0.633], ["O", 0.3071, 0.6692, 0.6006], ["O", 0.7378, 0.8247, 0.7549], ["O", 0.9817, 0.1224, 0.8882], ["O", 0.4813, 0.3138, 0.7224], ["O", 0.8414, 0.0739, 0.9457], ["O", 0.8691, 0.6012, 0.5568], ["O", 0.9377, 0.0615, 0.4949], ["O", 0.1912, 0.5521, 0.8728], ["O", 0.1061, 0.2419, 0.7842], ["O", 0.4262, 0.763, 0.8054], ["O", 0.7005, 0.3518, 0.7443], ["Ge", 0.2741, 0.4971, 0.759], ["O", 0.1202, 0.7747, 0.8588], ["Ge", 0.0759, 0.6341, 0.8648], ["Ge", 0.4936, 0.0836, 0.9449], ["O", 0.9053, 0.2803, 0.4746], ["O", 0.7147, 0.8523, 0.9021], ["O", 0.4322, 0.8808, 0.6446], ["O", 0.2467, 0.286, 0.4877], ["O", 0.3111, 0.602, 0.9488], ["O", 0.2292, 0.4465, 0.5379], ["O", 0.1567, 0.6185, 0.4529], ["O", 0.9922, 0.9011, 0.9186], ["Ge", 0.7168, 0.3158, 0.8585], ["O", 0.5342, 0.5817, 0.9779], ["Ge", 0.9857, 0.8932, 0.5865], ["O", 0.0031, 0.853, 0.7837], ["Ge", 0.9532, 0.9839, 0.956], ["O", 0.2234, 0.867, 0.7921], ["O", 0.2711, 0.3306, 0.9019], ["O", 0.4543, 0.3694, 0.525], ["O", 0.1704, 0.3466, 0.6073], ["O", 0.1969, 0.6094, 0.7449], ["Ge", 0.4339, 0.5192, 0.9514], ["Ge", 0.1247, 0.4321, 0.5706], ["Ge", 0.3695, 0.9424, 0.9019], ["O", 0.386, 0.3843, 0.453], ["O", 0.8921, 0.8897, 0.4602], ["O", 0.3544, 0.4091, 0.9736], ["Ge", 0.0287, 0.9077, 0.7378], ["O", 0.074, 0.7666, 0.5962], ["O", 0.0774, 0.0013, 0.5932], ["O", 0.755, 0.6766, 0.9546], ["Ge", 0.9983, 0.5417, 0.9446], ["O", 0.5995, 0.6445, 0.7709], ["O", 0.32, 0.8017, 0.9872], ["Ge", 0.5607, 0.534, 0.8762], ["Ge", 0.8507, 0.9431, 0.5046], ["O", 0.9156, 0.8912, 0.7091], ["O", 0.0244, 0.6333, 0.819], ["O", 0.7379, 0.7595, 0.5921], ["O", 0.3138, 0.157, 0.7361], ["O", 0.9236, 0.8816, 0.5429], ["Ge", 0.6143, 0.3291, 0.7053], ["O", 0.1557, 0.1038, 0.4625], ["O", 0.1987, 0.8862, 0.6489], ["O", 0.9974, 0.4038, 0.5502], ["Ge", 0.6153, 0.6876, 0.4986], ["Ge", 0.7746, 0.8736, 0.7106], ["Ge", 0.7356, 0.8712, 0.8541], ["Ge", 0.7294, 0.2842, 0.5383], ["O", 0.8954, 0.2237, 0.7492], ["O", 0.934, 0.5331, 0.4841], ["O", 0.6243, 0.2811, 0.5719], ["O", 0.0649, 0.0476, 0.7392], ["O", 0.3937, 0.286, 0.5971], ["O", 0.8868, 0.8956, 0.9878], ["O", 0.2269, 0.9723, 0.9164], ["O", 0.2538, 0.8776, 0.5712], ["Ge", 0.8977, 0.4867, 0.5277], ["O", 0.4698, 0.9854, 0.5705], ["O", 0.0843, 0.967, 0.8536], ["O", 0.4927, 0.758, 0.5061], ["O", 0.4175, 0.9938, 0.7829], ["Ge", 0.402, 0.047, 0.5323], ["O", 0.6868, 0.2224, 0.496], ["Ge", 0.3189, 0.8514, 0.6739], ["O", 0.4433, 0.2241, 0.9496], ["O", 0.4754, 0.4632, 0.9088], ["O", 0.4801, 0.5545, 0.8365], ["Ge", 0.4976, 0.3492, 0.571], ["O", 0.2195, 0.444, 0.8012], ["O", 0.4045, 0.5493, 0.764], ["Ge", 0.6143, 0.0806, 0.6827], ["O", 0.5051, 0.1302, 0.5136], ["O", 0.3469, 0.952, 0.5017], ["Ge", 0.5888, 0.516, 0.6341], ["Ge", 0.3325, 0.407, 0.5021], ["O", 0.2627, 0.3889, 0.7274], ["O", 0.5155, 0.0619, 0.7167], ["O", 0.0986, 0.5578, 0.5946], ["O", 0.312, 0.0622, 0.619], ["O", 0.6707, 0.4493, 0.8658], ["O", 0.2197, 0.2064, 0.9718], ["Ge", 0.3649, 0.62, 0.643], ["O", 0.5598, 0.0685, 0.6369], ["O", 0.3068, 0.2603, 0.666], ["O", 0.0779, 0.3612, 0.8547], ["Ge", 0.2108, 0.9669, 0.608], ["O", 0.3261, 0.9225, 0.7161], ["O", 0.9803, 0.6136, 0.9007], ["O", 0.8978, 0.8887, 0.6248], ["Ge", 0.2437, 0.6441, 0.4909], ["O", 0.1583, 0.7665, 0.9279], ["O", 0.387, 0.9957, 0.9583], ["O", 0.8753, 0.9032, 0.849], ["O", 0.7241, 0.999, 0.6956], ["O", 0.9552, 0.073, 0.8052], ["Ge", 0.6227, 0.0753, 0.4901], ["O", 0.8142, 0.5987, 0.7834], ["O", 0.3829, 0.7996, 0.9091], ["O", 0.6021, 0.1046, 0.9764], ["Ge", 0.1218, 0.8847, 0.8987], ["Ge", 0.1035, 0.8668, 0.8179], ["O", 0.9624, 0.2713, 0.9463], ["O", 0.9895, 0.4394, 0.7809], ["Ge", 0.6558, 0.746, 0.9292], ["O", 0.6086, 0.6022, 0.4593], ["O", 0.2797, 0.121, 0.541], ["O", 0.4878, 0.0324, 0.8987], ["O", 0.5899, 0.659, 0.8964], ["Ge", 0.0054, 0.1501, 0.7685], ["O", 0.6508, 0.1048, 0.4415], ["O", 0.3527, 0.552, 0.4927], ["Ge", 0.8851, 0.1937, 0.9165], ["O", 0.5685, 0.8197, 0.9582], ["O", 0.1127, 0.6312, 0.6681], ["Ge", 0.7731, 0.2592, 0.7727], ["Ge", 0.9389, 0.1994, 0.5131], ["O", 0.0703, 0.6202, 0.9801], ["Ge", 0.0387, 0.645, 0.6265], ["O", 0.8469, 0.2088, 0.5514]]}, "structure_after_r2scan": {"lattice_angstrom": [[12.219, 0.0, 0.0], [0.0, 12.219, 0.0], [0.0, 0.0, 35.372]], "sites_fractional": [["In", 0.0021, 0.0095, 0.441], ["In", 0.2788, 0.2633, 0.4268], ["In", 0.0226, 0.5106, 0.4366], ["In", 0.2628, 0.7609, 0.4159], ["In", 0.5247, 0.988, 0.4146], ["In", 0.7546, 0.2353, 0.44], ["In", 0.4979, 0.506, 0.4356], ["In", 0.7697, 0.7534, 0.4343], ["As", 0.1249, 0.3716, 0.3909], ["As", 0.3844, 0.1249, 0.3854], ["As", 0.1137, 0.8859, 0.3897], ["As", 0.3818, 0.6134, 0.3844], ["As", 0.6356, 0.3763, 0.3962], ["As", 0.8822, 0.1254, 0.3916], ["As", 0.6533, 0.8555, 0.3813], ["As", 0.8859, 0.6204, 0.392], ["In", 0.9993, 0.2482, 0.3464], ["In", 0.2478, 0.0013, 0.3457], ["In", 0.9987, 0.7509, 0.3462], ["In", 0.2455, 0.4947, 0.345], ["In", 0.5114, 0.2603, 0.3469], ["In", 0.7616, 0.0074, 0.3452], ["In", 0.502, 0.7478, 0.3444], ["In", 0.7511, 0.4998, 0.3483], ["As", 0.125, 0.125, 0.3023], ["As", 0.375, 0.375, 0.3023], ["As", 0.125, 0.625, 0.3023], ["As", 0.375, 0.875, 0.3023], ["As", 0.625, 0.125, 0.3023], ["As", 0.875, 0.375, 0.3023], ["As", 0.625, 0.625, 0.3023], ["As", 0.875, 0.875, 0.3023], ["In", 0.0, 0.0, 0.2591], ["In", 0.25, 0.25, 0.2591], ["In", 0.0, 0.5, 0.2591], ["In", 0.25, 0.75, 0.2591], ["In", 0.5, 0.0, 0.2591], ["In", 0.75, 0.25, 0.2591], ["In", 0.5, 0.5, 0.2591], ["In", 0.75, 0.75, 0.2591], ["As", 0.125, 0.375, 0.2159], ["As", 0.375, 0.125, 0.2159], ["As", 0.125, 0.875, 0.2159], ["As", 0.375, 0.625, 0.2159], ["As", 0.625, 0.375, 0.2159], ["As", 0.875, 0.125, 0.2159], ["As", 0.625, 0.875, 0.2159], ["As", 0.875, 0.625, 0.2159], ["In", 0.0, 0.25, 0.1727], ["In", 0.25, 0.0, 0.1727], ["In", 0.0, 0.75, 0.1727], ["In", 0.25, 0.5, 0.1727], ["In", 0.5, 0.25, 0.1727], ["In", 0.75, 0.0, 0.1727], ["In", 0.5, 0.75, 0.1727], ["In", 0.75, 0.5, 0.1727], ["As", 0.125, 0.125, 0.1295], ["As", 0.375, 0.375, 0.1295], ["As", 0.125, 0.625, 0.1295], ["As", 0.375, 0.875, 0.1295], ["As", 0.625, 0.125, 0.1295], ["As", 0.875, 0.375, 0.1295], ["As", 0.625, 0.625, 0.1295], ["As", 0.875, 0.875, 0.1295], ["In", 0.9915, 0.007, 0.0848], ["In", 0.2474, 0.2543, 0.0854], ["In", 0.9933, 0.5016, 0.0858], ["In", 0.2443, 0.7559, 0.0872], ["In", 0.4939, 0.0049, 0.0869], ["In", 0.7509, 0.254, 0.0847], ["In", 0.4987, 0.4983, 0.0847], ["In", 0.7405, 0.76, 0.088], ["As", 0.1143, 0.3732, 0.0408], ["As", 0.3596, 0.1159, 0.0418], ["As", 0.124, 0.8819, 0.0432], ["As", 0.3586, 0.6211, 0.0456], ["As", 0.6348, 0.3872, 0.0369], ["As", 0.8769, 0.138, 0.0396], ["As", 0.6147, 0.8785, 0.0434], ["As", 0.8508, 0.6222, 0.0468], ["In", 0.0456, 0.222, 0.9915], ["In", 0.2377, 0.9921, 0.9886], ["In", 0.9773, 0.755, 0.0109], ["In", 0.2081, 0.5278, 0.9996], ["In", 0.512, 0.2327, 0.0089], ["In", 0.7386, 0.0087, 0.0011], ["In", 0.4778, 0.7512, 0.0037], ["In", 0.7336, 0.5391, 0.9887], ["O", 0.4055, 0.8598, 0.4279], ["O", 0.6266, 0.954, 0.8329], ["O", 0.3188, 0.9417, 0.8516], ["Ge", 0.3388, 0.8738, 0.8097], ["O", 0.5035, 0.6069, 0.6476], ["O", 0.7, 0.7393, 0.8302], ["Ge", 0.7299, 0.6062, 0.5739], ["O", 0.3201, 0.6966, 0.6781], ["Ge", 0.4228, 0.0047, 0.618], ["Ge", 0.6664, 0.0913, 0.831], ["O", 0.4981, 0.4553, 0.5953], ["O", 0.9606, 0.6285, 0.7369], ["Ge", 0.3348, 0.2685, 0.714], ["O", 0.1688, 0.6619, 0.532], ["O", 0.7077, 0.5174, 0.6122], ["O", 0.7622, 0.7483, 0.6808], ["Ge", 0.4218, 0.8515, 0.478], ["O", 0.0994, 0.4463, 0.9365], ["O", 0.6879, 0.1275, 0.7832], ["O", 0.0621, 0.1926, 0.5314], ["O", 0.7656, 0.4057, 0.5315], ["Ge", 0.3736, 0.0193, 0.7361], ["Ge", 0.4597, 0.624, 0.7966], ["O", 0.2947, 0.7575, 0.4747], ["O", 0.3167, 0.468, 0.6476], ["O", 0.6277, 0.6076, 0.5399], ["Ge", 0.207, 0.7228, 0.5737], ["Ge", 0.9311, 0.5688, 0.7809], ["O", 0.7823, 0.0901, 0.8602], ["O", 0.5443, 0.9426, 0.4728], ["O", 0.0655, 0.0471, 0.9759], ["Ge", 0.2948, 0.335, 0.6282], ["Ge", 0.1759, 0.1599, 0.5041], ["O", 0.6611, 0.1873, 0.6894], ["O", 0.7193, 0.9989, 0.516], ["O", 0.6032, 0.2092, 0.8513], ["Ge", 0.3041, 0.29, 0.9464], ["O", 0.0903, 0.8097, 0.7146], ["Ge", 0.1494, 0.4151, 0.8908], ["O", 0.7801, 0.2781, 0.9019], ["Ge", 0.7024, 0.7022, 0.7828], ["O", 0.8744, 0.4761, 0.9633], ["Ge", 0.2892, 0.7508, 0.9412], ["O", 0.7325, 0.7766, 0.4932], ["Ge", 0.0846, 0.666, 0.716], ["Ge", 0.9156, 0.0279, 0.852], ["O", 0.6114, 0.4089, 0.6713], ["O", 0.7907, 0.3095, 0.8182], ["Ge", 0.0763, 0.3656, 0.8067], ["O", 0.8963, 0.6283, 0.6348], ["Ge", 0.8115, 0.7462, 0.6351], ["O", 0.3095, 0.659, 0.5993], ["O", 0.7233, 0.8193, 0.7549], ["O", 0.9727, 0.1164, 0.8862], ["O", 0.4713, 0.3008, 0.7228], ["O", 0.8401, 0.0709, 0.9466], ["O", 0.8622, 0.5893, 0.5559], ["O", 0.9321, 0.0336, 0.4985], ["O", 0.1752, 0.5476, 0.8716], ["O", 0.0895, 0.2346, 0.7874], ["O", 0.3992, 0.7453, 0.8121], ["O", 0.6888, 0.3411, 0.7454], ["Ge", 0.2565, 0.4896, 0.7591], ["O", 0.1022, 0.767, 0.8584], ["Ge", 0.0579, 0.6273, 0.8648], ["Ge", 0.4875, 0.0884, 0.9409], ["O", 0.8976, 0.2547, 0.4751], ["O", 0.7015, 0.8465, 0.9019], ["O", 0.4208, 0.88, 0.6431], ["O", 0.2384, 0.2823, 0.4854], ["O", 0.3122, 0.6074, 0.9485], ["O", 0.2298, 0.4315, 0.5391], ["O", 0.1568, 0.6055, 0.4526], ["O", 0.9835, 0.8969, 0.9187], ["Ge", 0.7094, 0.3057, 0.8599], ["O", 0.5342, 0.5734, 0.978], ["Ge", 0.9708, 0.8688, 0.5844], ["O", 0.9844, 0.8425, 0.7831], ["Ge", 0.9512, 0.9791, 0.9572], ["O", 0.2047, 0.8526, 0.7918], ["O", 0.2617, 0.3309, 0.9007], ["O", 0.4493, 0.3536, 0.5248], ["O", 0.1652, 0.328, 0.6069], ["O", 0.1837, 0.6042, 0.7437], ["Ge", 0.4304, 0.5185, 0.9513], ["Ge", 0.1232, 0.4173, 0.5708], ["Ge", 0.3582, 0.9467, 0.9001], ["O", 0.3866, 0.3807, 0.4526], ["O", 0.8788, 0.8792, 0.457], ["O", 0.345, 0.4119, 0.9724], ["Ge", 0.0082, 0.9056, 0.7385], ["O", 0.0647, 0.7456, 0.5944], ["O", 0.0598, 0.9795, 0.5903], ["O", 0.7463, 0.674, 0.9549], ["Ge", 0.9875, 0.5391, 0.9459], ["O", 0.5755, 0.6509, 0.7696], ["O", 0.3112, 0.8135, 0.9848], ["Ge", 0.5557, 0.5253, 0.8763], ["Ge", 0.8298, 0.9151, 0.503], ["O", 0.8871, 0.9263, 0.714], ["O", 0.9989, 0.627, 0.8198], ["O", 0.7228, 0.7348, 0.5972], ["O", 0.3028, 0.1442, 0.7366], ["O", 0.9, 0.8527, 0.5428], ["Ge", 0.6056, 0.31, 0.7065], ["O", 0.1456, 0.0963, 0.4613], ["O", 0.1869, 0.8633, 0.6461], ["O", 0.9931, 0.3949, 0.5525], ["Ge", 0.6133, 0.6946, 0.5008], ["Ge", 0.7596, 0.8642, 0.7101], ["Ge", 0.7231, 0.8625, 0.854], ["Ge", 0.724, 0.2702, 0.5391], ["O", 0.884, 0.2149, 0.7494], ["O", 0.9288, 0.5142, 0.4838], ["O", 0.6184, 0.2676, 0.5727], ["O", 0.0605, 0.04, 0.7428], ["O", 0.3891, 0.2678, 0.5982], ["O", 0.881, 0.8927, 0.9886], ["O", 0.2147, 0.9695, 0.9148], ["O", 0.2422, 0.8607, 0.5695], ["Ge", 0.8937, 0.4724, 0.528], ["O", 0.4566, 0.9905, 0.571], ["O", 0.0691, 0.9597, 0.8521], ["O", 0.4881, 0.758, 0.5087], ["O", 0.4019, 0.9696, 0.7809], ["Ge", 0.3916, 0.0448, 0.5308], ["O", 0.6777, 0.2148, 0.4964], ["Ge", 0.3091, 0.8383, 0.6711], ["O", 0.4383, 0.2283, 0.9472], ["O", 0.4679, 0.4585, 0.9088], ["O", 0.4804, 0.5386, 0.8351], ["Ge", 0.4902, 0.3319, 0.5708], ["O", 0.1974, 0.4401, 0.8008], ["O", 0.3865, 0.5408, 0.7657], ["Ge", 0.5922, 0.0644, 0.6828], ["O", 0.4959, 0.1242, 0.5116], ["O", 0.3379, 0.9455, 0.5016], ["Ge", 0.5814, 0.4932, 0.6332], ["Ge", 0.33, 0.3967, 0.5015], ["O", 0.2528, 0.3778, 0.7286], ["O", 0.5048, 0.0427, 0.7201], ["O", 0.108, 0.5424, 0.5967], ["O", 0.2841, 0.0516, 0.6175], ["O", 0.6668, 0.44, 0.8678], ["O", 0.2163, 0.2093, 0.9715], ["Ge", 0.3607, 0.604, 0.642], ["O", 0.5202, 0.0854, 0.6405], ["O", 0.2986, 0.2473, 0.667], ["O", 0.0604, 0.3587, 0.8565], ["Ge", 0.1926, 0.9477, 0.6058], ["O", 0.3046, 0.9135, 0.7127], ["O", 0.9657, 0.6078, 0.9016], ["O", 0.8941, 0.861, 0.6256], ["Ge", 0.2425, 0.6332, 0.4906], ["O", 0.1532, 0.7623, 0.9266], ["O", 0.3781, 0.0024, 0.9535], ["O", 0.8632, 0.8921, 0.8489], ["O", 0.683, 0.9551, 0.6827], ["O", 0.9309, 0.0645, 0.8047], ["Ge", 0.6154, 0.0689, 0.4895], ["O", 0.7907, 0.5891, 0.7816], ["O", 0.3755, 0.8035, 0.9063], ["O", 0.5951, 0.1035, 0.9733], ["Ge", 0.1118, 0.8795, 0.898], ["Ge", 0.0842, 0.8564, 0.8174], ["O", 0.9669, 0.2665, 0.944], ["O", 0.9687, 0.4306, 0.7822], ["Ge", 0.6453, 0.7392, 0.9292], ["O", 0.6113, 0.6226, 0.4578], ["O", 0.2714, 0.1204, 0.5387], ["O", 0.4775, 0.0367, 0.8946], ["O", 0.5826, 0.6517, 0.8954], ["Ge", 0.9924, 0.1417, 0.7701], ["O", 0.6439, 0.0981, 0.4409], ["O", 0.3527, 0.543, 0.4944], ["Ge", 0.8831, 0.1879, 0.9166], ["O", 0.5517, 0.81, 0.9563], ["O", 0.1014, 0.622, 0.6691], ["Ge", 0.7625, 0.2485, 0.7738], ["Ge", 0.9286, 0.1734, 0.5138], ["O", 0.0603, 0.6188, 0.9805], ["Ge", 0.0339, 0.6265, 0.626], ["O", 0.8389, 0.1926, 0.5525]]}, "definitions": "The barrier for holes is the channel's valence edge less the insulator's, and that for electrons is the insulator's conduction edge less the channel's. By our own rule, the glass's valence edge passes over one filled level for every 20 anions, which in oxides usually puts it 0.2 to 0.7 eV under the highest, and with nitrogen can put it further. Its conduction edge passes over up to as many empty levels that are spread over fewer than ten atoms.", "run_times": ["r²SCAN and HSE06 on the channel's crystal in our DFT code (8 atoms): 52 s on 16 vCPUs (AMD EPYC).", "melt, quench and vibrations of the glass with PET-MAD, 6 runs (114 atoms): 2,234 to 2,953 s each on 4 vCPUs (AMD EPYC).", "r²SCAN relaxation of the glass in our DFT code, 6 runs (114 atoms): 148 to 634 s each on 16 vCPUs (AMD EPYC, Intel Xeon).", "levels of the glass in our DFT code, once with HSE06 and twice with dielectric-dependent PBE0, 6 runs (114 atoms): 408 to 4,064 s each on 16 vCPUs (AMD EPYC, Intel Xeon).", "melt and quench of the insulator on the channel with PET-MAD, 10 runs (271 atoms): 873 to 1,873 s each on 16 vCPUs (AMD EPYC, Intel Xeon).", "r²SCAN relaxation of the stack in our DFT code, 10 runs (271 atoms): 337 to 952 s each on 16 vCPUs (AMD EPYC, Intel Xeon)."]}